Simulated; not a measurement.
{"formula": "TiGeSi", "space_group": "Cmcm", "property": "surface energy and work function", "of": {"face": "(0 0 1)", "termination": "TiGeSi, with TiGeSi at 1.80 Å beneath it as cut"}, "method": {"name": "r²SCAN on a slab", "program": "dft", "known_error": "In our r²SCAN tests, work functions were 0.2 eV too low on average and up to 0.7 (37 faces of 16 crystals), and five elements' mean surface energies within 21% of measurement; compounds' are untested."}, "notes": ["The surface stress is rough: in our test on one face of a metal, it went from 0.8 to 1.9 N/m with the mesh and the thickness.", "The cut breaks 15.9 Ti–Ge (2.62 Å), 7.9 Si–Si (2.54 Å), 7.9 Ti–Si (2.69 Å) and 4.0 Ge–Ge (2.54 Å) bonds per nm², besides 4.0 Ge–Si (3.19 Å) contacts, for the two new faces together.", "The slab is bare and stoichiometric. A learned potential (PET-OMat) chose its cut and starting positions, from which r²SCAN relaxed it. A reconstruction may have been missed, and no other thickness was tried."], "values": {"surface_energy_J_per_m2": 1.44, "work_function_eV": 4.5, "tensile_surface_stress_averaged_over_directions_N_per_m": 2.5, "outer_atoms_move_out_from_slab_middle_A": {"Ti": -0.13, "Ge": 0.19, "Si": -0.07}}, "structure": {"cell": {"a": 3.575, "b": 14.085, "c": 3.608}, "sites": [["Ti", "4c", 0, 0.1088, 0.25], ["Ge", "4c", 0, 0.4366, 0.25], ["Si", "4c", 0, 0.7499, 0.25]], "relaxed_in": "r²SCAN", "starting_structure": "a calculated one from the Alexandria database", "slab": {"atoms": 24, "thickness_A": 14.4, "surface_cell": {"a": 3.58, "b": 7.27, "gamma": 104.2}}}, "ground_state": {"method": "r²SCAN", "program": "dft", "energy_above_hull_meV_per_atom": 56, "magnetic_order": "none"}, "notes_on_the_results": {"notes": ["Another cut of this face gives 1.52 J/m²."]}, "run_times": {"this_property": ["The learned potential PET-OMat, first guess at the structure, which DFT may not use (6 atoms): 6 s on 4 vCPUs (AMD EPYC).", "The learned potential PET-OMat, screening and relaxations of candidate slabs, 3 runs (at most 112 atoms): from 33 s (1 face) to 2.7 min (13 faces) on 16 vCPUs (AMD EPYC), summing to 3.9 min.", "r²SCAN relaxation in a fixed cell (12 atoms, 110 k-points, cell with vacuum, 4 steps): 32 s on 4 vCPUs (Intel Xeon 6975P-C).", "r²SCAN relaxation in a fixed cell, 3 runs (cell with vacuum): from 36 s (30 atoms, 50 k-points, 5 steps) to 1.7 min (48 atoms, 33 k-points, 6 steps) on 16 vCPUs (AMD EPYC), summing to 2.9 min.", "r²SCAN single point, 2 runs: 30 s (6 atoms, 2,400 k-points) and 31 s (12 atoms, 240 k-points, cell with vacuum) on 4 vCPUs.", "r²SCAN single point, 6 runs: from 17 s (6 atoms, 2,304 k-points) to 2.0 min (48 atoms, 64 k-points, cell with vacuum) on 16 vCPUs (AMD EPYC), summing to 4.5 min.", "Together these used 3.1 vCPU-hours.", "These runs were for 4 cuts of its faces together."]}}